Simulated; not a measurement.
{"formula": "RbNiBr3", "space_group": "P6_3/mmc", "property": "electric field gradients and quadrupole couplings", "method": {"name": "r²SCAN+U+rVV10 (U = 2.4 eV on Ni)", "program": "our DFT code", "known_error": "In our tests on 74 crystals, none a known magnet or with a U, 83 quadrupole couplings lay typically 10% from the measured ones, but small ones can be far off, and in four salts with nearly degenerate d orbitals Fe's Mössbauer splittings were mostly 1.6 to 3 times too large."}, "notes": ["The gradients are for atoms at rest. Vzz is the tensor's principal value of largest size. A coupling is the size of eQVzz/h, for the isotope's tabulated quadrupole moment Q (Stone, IAEA, INDC(NDS)-0833, 2021).", "The gradient at Ni is less sure than the known error says. In our repeats of gradients over 0.3 × 10²¹ V/m² that passed our other checks, our DFT code's and VASP's sizes differed by over a quarter at 17 of 48 sites of Ni and 12 of 44 of Ir, against 4% of all others.", "The gradients are those of the magnetic state, whose order, uneven filling of the orbitals or slight distortion can give a site a gradient or an asymmetry that the structure's symmetry forbids. Where it makes a site's atoms differ, the largest is given. An NQR line leaves out the hyperfine field of that order, which would split it.", "The remaining notes are on the crystal's structure and ground state.", "In our tests on five chlorides and bromides, the gap in r²SCAN with a U was up to 1.5 eV too narrow.", "r²SCAN+U+rVV10 can choose the wrong magnetic order, or give one to a crystal that really has none."], "values": {"sites": {"Rb": {"Vzz_1e21_V_per_m2": 1.95, "asymmetry": 0.0, "isotope": "87Rb", "quadrupole_coupling_size_MHz": 6.29, "highest_NQR_line_MHz": 3.14}, "Ni": {"Vzz_1e21_V_per_m2": 0.29, "asymmetry": 0.06, "isotope": "61Ni", "quadrupole_coupling_size_MHz": 1.14, "highest_NQR_line_MHz": 0.572}, "Br": {"Vzz_1e21_V_per_m2": -17.4, "asymmetry": 0.53, "Vzz_axis": "at right angles to c", "isotope": "79Br", "quadrupole_coupling_size_MHz": 130, "highest_NQR_line_MHz": 68.0}}}, "structure": {"cell": {"a": 7.283, "c": 6.185}, "sites": [["Rb", "2c", "1/3", "2/3", 0.25], ["Ni", "2a", 0, 0, 0], ["Br", "6h", 0.8385, 0.677, 0.25]], "relaxed_in": "r²SCAN+U+rVV10 (U = 2.4 eV on Ni)", "starting_structure": "a measured one from the Crystallography Open Database"}, "ground_state": {"method": "r²SCAN+U+rVV10", "program": "our DFT code", "energy_above_hull_meV_per_atom": 0, "magnetic_order": "antiferromagnetic"}, "notes_on_the_results": {"notes": ["By Löwdin's projections, Br's p orbital along the axis of Vzz holds 1.96 electrons, and the two across it 1.82 each on average. These counts move charge from anions to cations, so they compare only between sites with like neighbours, and to about 0.03 electron. In our tests an imbalance of under 0.2 electron followed the gradient poorly."]}, "run_times": {"this_property": ["Our DFT code, r²SCAN+U+rVV10 single point with electric field gradients (20 atoms, 108 k-points, spin-polarised): 28 s on 16 vCPUs (AMD EPYC).", "Our DFT code, r²SCAN+U+rVV10 single point (20 atoms, 108 k-points, spin-polarised): 41 s on 16 vCPUs (AMD EPYC).", "Together these used 18 vCPU-minutes."]}}